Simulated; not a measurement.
{"formula": "Tl3MnAl2Te6", "space_group": "C2/m", "property": "orbital make-up of the electronic states", "method": {"name": "r²SCAN+rVV10, with Löwdin's projections of the states", "program": "our DFT code", "known_error": "In our tests on 61 crystals, our DFT code and VASP agreed within 0.05 eV on a centre and 1 point on a share nine times in ten, but another choice of orbitals often changes a share by 10 to 60% of itself, and typically moves a centre by 0.1 eV, or by 0.3 for an early metal's d and 0.7 for a metal's p."}, "notes": ["Our DFT code projects the states on free atoms' orbitals, made orthogonal by Löwdin's method, and our own script averages over energy, so counts and shares are approximate.", "A shell's centre is the mean energy of the middle 80% of its filled states, over all its element's atoms, and its marks are the means around their 10% and 90% points. Its count includes its share of the bonds, so a formally empty shell has one too.", "Densities of states are of both spins, and are converged to about 5%, except beside narrow peaks and in dips. Those at the Fermi level are averaged over about 0.1 eV, so beside a steep edge they take in its tail.", "The rest of the states lies in shells that aren't named, such as most elements' outer s, or in no orbital, as between the atoms. Most metals' empty p shells aren't projected on, so their neighbours' counts and shares take in part of that weight.", "These states are calculated without spin–orbit coupling, which would split Te 5p and Tl 6p.", "The remaining notes are on the crystal's structure and ground state.", "r²SCAN+rVV10 can give a metal moments that are too large, or that the real one lacks, and can choose the wrong order."], "values": {"filled_shells": {"Tl 6s": {"electrons_per_atom": 1.9, "centre_eV": -5.23, "lower_mark_eV": -6.9, "upper_mark_eV": -1.4}, "Tl 6p": {"electrons_per_atom": 1.2, "centre_eV": null, "lower_mark_eV": null, "upper_mark_eV": -1.1}, "Mn 3d": {"electrons_per_atom": 5.4, "centre_eV": -3.41, "lower_mark_eV": -4.2, "upper_mark_eV": -1.6}, "Al 3p": {"electrons_per_atom": 1.9, "centre_eV": null, "lower_mark_eV": null, "upper_mark_eV": -1.7}, "Te 5s": {"electrons_per_atom": 1.7, "centre_eV": -11.15, "lower_mark_eV": -12.2, "upper_mark_eV": -7.2}, "Te 5p": {"electrons_per_atom": 4.4, "centre_eV": -2.63, "lower_mark_eV": -5.6, "upper_mark_eV": -0.8}}, "states_at_the_fermi_level_per_eV_per_atom": 0.3, "mean_states_per_eV_per_atom_in_ranges_from_the_fermi_level": {"−1.5 to 0 eV": 0.55, "−0.3 to 0 eV": 0.32, "0 to 0.3 eV": 0.2, "0 to 1.5 eV": 0.22}, "shares_at_the_fermi_level_percent": {"Te 5p": 69, "Mn 3d": 10, "Tl 6s": 9, "Tl 6p": 7, "Al 3p": 1, "Te 5s": 1, "the rest": 3}, "states_at_the_fermi_level_per_eV_per_atom_of_its_element": {"Tl 6s": 0.1, "Tl 6p": 0.081, "Mn 3d": 0.36, "Al 3p": 0.026, "Te 5s": 0.009, "Te 5p": 0.41}}, "structure": {"cell": {"a": 7.155, "b": 12.416, "c": 8.122, "beta": 106.88}, "sites": [["Tl", "2a", 0, 0, 0], ["Tl", "4g", 0, 0.3335, 0], ["Mn", "2d", 0, 0.5, 0.5], ["Al", "4h", 0, 0.167, 0.5], ["Te", "4i", 0.2268, 0, 0.6947], ["Te", "8j", 0.2353, 0.3303, 0.6967]], "relaxed_in": "r²SCAN+rVV10", "starting_structure": "a calculated one from the Alexandria database"}, "ground_state": {"method": "r²SCAN+rVV10", "program": "our DFT code", "energy_above_hull_meV_per_atom": 81, "magnetic_order": "ferromagnetic"}, "notes_on_the_results": {"notes": ["Part of Tl 6p lies far down, among the s bands, which pull its lower mark down to −11.5 eV, and can pull its centre too, which comes out at −4.33 eV, so neither is given as a value.", "Part of Al 3p lies far down, among the s bands, which pull its lower mark down to −11.7 eV, and can pull its centre too, which comes out at −5.35 eV, so neither is given as a value.", "Energies are from the Fermi level, and states are counted down to −12 eV, or −17 for Tl 6s, Tl 6p, Al 3p, Te 5s and Te 5p. A shell may have gaps between its marks, so its centre is a mean and needn't be a level. Weight in a distant band can pull a mark far out, and the centre too.", "Within 1.5 eV of the Fermi level the density of states, per eV and atom and averaged over about 0.1 eV, is highest (0.80) at −1.35 eV. Within 1.5 eV of the Fermi level it is lowest (0.078) at +0.50 eV."]}, "run_times": {"this_property": ["Our DFT code, r²SCAN+rVV10 single point with density of states (12 atoms, 180 k-points, 1,089-point k-mesh for the density of states, spin-polarised): 71 s on 16 vCPUs (AMD EPYC)."]}}